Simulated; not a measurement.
{"formula": "V4W3Mo", "space_group": "Pmmm", "property": "optical response and colour of a metal", "method": {"name": "r²SCAN", "program": "dft", "known_error": "In our tests on 21 metals, its reflectance near 633 nm missed the measured one by 4 percentage points in the median, but by 19 to 28 in copper, TiN and AuAl₂, and in an earlier test by 38 in VN."}, "notes": ["The spectrum is that of independent particles, without local fields or spin–orbit coupling. The free electrons' damping isn't calculated, but taken as 0.1 eV. The transitions between bands are smeared by 0.1 eV, and their lifetimes, which would smooth peaks and dips, are left out.", "A reflectance is a flat surface's at normal incidence, and the colour is that of its mirror reflection in daylight. They and ε are means over polarisations. The film is free-standing and has that mean ε, and the sunlight is AM1.5G. The sphere is far smaller than the wavelength, and a value for a range is a mean over photon energy. The dip is the lowest clear local minimum from 390 to 750 nm, and its place is only rough.", "The lowest plasmon is taken as the first energy at which ε₁ rises through zero with an ε₂ under 2, or under 5 if that zero is sharp. The strongest peak of energy loss can lie far higher. Over 8 eV ε₁ often grazes zero, so the plasmon can be many eV wide, and another zero could have counted. Its energy hasn't been tested against measurement."], "structure": {"cell": {"a": 3.067, "b": 4.332, "c": 8.658}, "sites": [["V", "1a", 0, 0, 0], ["V", "1c", 0, 0, 0.5], ["V", "2r", 0, 0.5, 0.2513], ["W", "1f", 0.5, 0.5, 0], ["W", "2s", 0.5, 0, 0.2493], ["Mo", "1h", 0.5, 0.5, 0.5]], "relaxed_in": "r²SCAN", "starting_structure": "a calculated one from the Alexandria database"}, "values": {"unscreened_plasma_energy_of_free_electrons_eV": 7.34, "least_unscreened_plasma_energy_over_polarisations_eV": 6.87, "polarisation_of_plasmon_and_onset": "along a", "lowest_plasmon_eV": 11.95, "interband_onset_eV": null, "reflectance_percent": {"450 nm": 56, "550 nm": 57, "633 nm": 57, "650 nm": 57}, "permittivity_at_633_nm": {"ε1": 0.94, "ε2": 26}, "dip_in_reflectance": {"wavelength_nm": 410, "reflectance_percent": 53}, "interband_ε2": {"0.5 eV": 40, "0.75 eV": 29, "1 eV": 27, "1.25 eV": 25, "1.5 eV": 26, "2 eV": 25, "3 eV": 21, "5 eV": 20}, "colour_CIELAB": {"L*": 80, "a*": 0, "b*": 1, "C*": 1}, "sunlight_absorbed_by_an_opaque_piece_percent": 35, "daylight_through_a_10_nm_film_percent": 17, "width_of_hyperbolic_range_eV": 0.0, "absorption_of_a_small_sphere_in_water_um2_per_um3": {"400 to 700 nm": 11, "700 to 1350 nm": 4.6}, "mean_interband_ε2_from_800_to_2500_nm": 28}, "ground_state": {"method": "r²SCAN", "program": "dft", "energy_above_hull_meV_per_atom": 7, "magnetic_order": "none"}, "notes_on_the_results": {"notes": ["The free electrons' plasma energy is 7.34 eV (7.6 along a, 7.5 along b and 6.9 along c). The plasmon is given for light polarised along a, where the crystal conducts best. That polarisation's ε₁ first rises through zero at 1.82 eV, but with an ε₂ of 25 that is too damped to count as a plasmon. The lowest zero that is sharp, or has little loss, is the plasmon at 11.95 eV.", "Up to 8 eV, the mean ε₂ of the transitions between bands has a local peak of 24 at 4.8 eV. For light polarised along a, the ε₂ of the transitions between bands is already over 1 at 0.3 eV, the lowest energy that is looked at, so no onset is given. A clear window, in which it stays under 1 just above the plasmon, is looked for only where the plasmon lies under 5 eV.", "Between 0.5 and 5 eV, a small sphere of it in water absorbs with its most prominent peak at 4.44 eV, where its cross-section for each volume is 26 μm² per μm³ and ε is −0.56 + 17i for the polarisation that absorbs most. The sphere's plasmon needs ε₁ near −3.5 and a small ε₂.", "From 4.48 eV to 4.64 eV, ε₁ is negative for one polarisation and positive for another. But to count as hyperbolic it has to be larger in size than ε₂ in both, and no such range is 0.05 eV wide. Within that stretch it comes nearest at 4.56 eV, where ε is −2.9 + 18i along a, 0.88 + 20i along b and 0.67 + 20i along c."]}, "run_times": {"this_property": ["r²SCAN single point with independent-particle optics (8 atoms, 512 k-points, 132 bands, k·p interpolation between the k-points): 3.5 min on 4 vCPUs (AMD EPYC)."]}}